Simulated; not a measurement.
{"formula": "In0.933Bi0.067N", "space_group": "P6_3mc", "property": "random alloy", "of": {"alloy": "In1-xBixN", "x": 0.067}, "method": {"name": "r²SCAN on a special quasirandom cell of 120 atoms, at 0 K and without the entropy of mixing; the gap is HSE06's without spin–orbit coupling, self-consistent on one k-point, plus what a dense mesh adds in the end members, and with degenerate band edges averaged", "program": "The DFT code, and icet 4.0 for the arrangement", "known_error": "In our tests on 14 alloys of tetrahedral semiconductors, the gap (with spin–orbit coupling, where that was calculated) was on average 0.2 eV narrower than the measured one (mostly at low temperature)."}, "notes": ["In our tests two codes' mixing energies differed by up to 1.3 meV per atom, which here would be 0.04 eV in the interaction parameter.", "The cell holds only 4 Bi atoms, so it is a rough stand-in for a random alloy.", "The distances are means over each shared site's 4 nearest atoms."], "caution": "Some of these results are doubtful; see the notes after them.", "structure": {"cell": {"a": 3.572, "c": 5.752}, "sites": [[{"In": 0.933, "Bi": 0.067}, "2b", "1/3", "2/3", 0], ["N", "2b", "1/3", "2/3", 0.3793]], "relaxed_in": "r²SCAN", "starting_structure": "one between the relaxed InN and BiN, both begun in the structure of InN, which is a measured one from the Crystallography Open Database"}, "values": {"band_gap_eV": 0.66, "band_gap_with_spin_orbit_eV": 0.66, "gap_type": null, "bowing_at_this_x_eV": null, "end_members_gaps_in_this_structure_eV": {"InN": 0.67}, "mixing_energy_meV_per_atom": 20.2, "interaction_parameter_eV_per_shared_site": 0.651, "formation_energy_eV_per_atom": -0.022, "density_g_per_cm3": 7.06, "volume_Å3_per_atom": 15.89, "volume_above_vegards_law_percent": -0.1, "mean_nearest_neighbour_distances_Å": {"In–N": 2.17, "Bi–N": 2.33}}, "ground_state": {"method": "r²SCAN", "program": "dft", "energy_above_hull_meV_per_atom": 72}, "notes_on_the_results": {"notes": ["The valence top has only 2% of its weight at Γ and the conduction bottom has only 27% of its weight at Γ. So the gap is neither direct nor indirect, and may be that of an impurity level within InN's gap.", "The bowing has no value, since the end members' structures differ too much. Taken as they stand, the gaps would give 5.10 eV.", "That figure is of the gap at Γ, which is 0.67 eV in InN and 5.23 in BiN.", "In the form that it relaxes to, BiN has a gap of 1.46 eV.", "BiN keeps this space group, but differs much from InN in its atoms' places or its cell's shape, and the mixing energy and Vegard's law are taken from that form.", "By a learned potential, BiN would distort in this structure and gain 170 meV per atom. Its energy and volume leave that out, while the alloy's cell was free to distort, so the mixing energy may be too low, and the departure from Vegard's law may be the distortion's.", "Among measured and predicted phases the hull is of InN (P6_3mc), solid N2 (Pa-3) and Bi, and lies 52 meV per atom below those end members.", "The structure is the supercell's average, in InN's symmetry, and the atoms lie up to 0.25 Å from its sites. A learned potential took the relaxation's first steps, and DFT finished it.", "The formation energy is relative to tetragonal In, rhombohedral Bi and N₂ molecules."]}, "run_times": {"this_property": ["r²SCAN single point, 4 runs (4 atoms): from 3 s (600 k-points, light settings) to 9 s (240 k-points) on 4 vCPUs (AMD EPYC), summing to 21 s.", "r²SCAN relaxation (4 atoms, 847 k-points, 5 steps): 7 s on 4 vCPUs (AMD EPYC).", "r²SCAN relaxation (4 atoms, 4,332 k-points, 3 steps): 8 s on 16 vCPUs (AMD EPYC).", "r²SCAN single point with band energies, 2 runs (4 atoms, 847 k-points): 3 s (bands at 3 k-points) and 6 s (bands at 300 k-points) on 4 vCPUs (AMD EPYC).", "The learned potential PET-MAD, first guess at the structure, which DFT may not use (4 atoms): 14 s on 4 vCPUs (AMD EPYC).", "r²SCAN single point, 4 runs (4 atoms): from 5 s (567 k-points) to 9 s (240 k-points) on 4 vCPUs (AMD EPYC), summing to 27 s.", "r²SCAN relaxation, 3 runs (4 atoms): from 5 s (144 k-points, 2 steps) to 10 s (196 k-points, 7 steps) on 4 vCPUs (AMD EPYC), summing to 22 s.", "r²SCAN relaxation (120 atoms, 2×2×2 k-mesh, 5 steps): 2.0 min on 16 vCPUs (AMD EPYC).", "r²SCAN single point with band energies, 7 runs (4 atoms): from 4 s (30 k-points, bands at 5 k-points) to 8 s (144 k-points, bands at 80 k-points) on 4 vCPUs (AMD EPYC), summing to 43 s.", "r²SCAN single point with band energies (120 atoms, 1 k-point, bands at 1 k-point): 22 s on 16 vCPUs (AMD EPYC).", "The learned potential PET-MAD, relaxations of the shaken end members, with the choice of their supercell (120 atoms): 6.7 min on 4 vCPUs (AMD EPYC).", "HSE06 single point with band energies, 4 runs (4 atoms, bands at 5 k-points): from 10 s (30 k-points) to 18 s (320 k-points) on 16 vCPUs (AMD EPYC), summing to 56 s.", "icet and the learned potential PET-MAD, search for a special quasirandom structure, and its relaxation to start DFT from (120 atoms): 1.7 min on 4 vCPUs (AMD EPYC).", "r²SCAN+SOC single point with band energies, 2 runs (4 atoms, 30 k-points, bands at 5 k-points): 7 to 8 s each on 4 vCPUs (AMD EPYC).", "r²SCAN+SOC single point with band energies (120 atoms, 1 k-point, bands at 1 k-point): 84 s on 16 vCPUs (AMD EPYC).", "HSE06 single point with unfolded bands (120 atoms, 1 k-point, bands at 1 k-point): 24 min on 16 vCPUs (AMD EPYC).", "Together these used 8.5 vCPU-hours.", "Its runs, timed or not, include those on its pure end members."]}}